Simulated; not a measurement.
{"formula": "Bi2In4S9", "space_group": "P-3c1", "property": "point defect", "of": {"defect": "S on Bi's site"}, "method": {"name": "HSE06 supercell at one k-point, with the atoms held where r²SCAN left them after a search in PBEsol, and corrected for its size", "program": "VASP 6.6.1, with our DFT code for the band gap and the permittivities, and pydefect 0.10.1 for the correction"}, "notes": ["Charges from +1 to −3 were calculated, in a supercell of 90 atoms whose images lie 11.7 Å apart. There, at one mean-value k-point, away from Γ, VASP relaxed 22 defect structures with PBEsol, and then, with r²SCAN, the best at each charge that the defect held. A relaxation stops, often at its first step in the second functional, once it is predicted to gain under 4 meV more in the first or 8 meV in the second, and that gain is counted. One that runs out of steps may have up to 50 meV left. The size correction (after Kumagai and Oba) uses a static permittivity of 25 to 29 by axis.", "Only the nearest neighbours are listed, so longer bonds may be left out.", "The remaining notes are on the crystal's structure and ground state.", "Without spin–orbit coupling, the gap in r²SCAN of a compound of Pb, Bi or Po can be far wider than the real one, as it is in PbTe and Bi₂Te₃.", "With spin–orbit coupling a gap in r²SCAN is usually too narrow, so it needn't be nearer the real one than the gap without."], "caution": "The crystal's structure or ground state is in some doubt; see the notes after the results.", "structure": {"cell": {"a": 6.765, "c": 18.208}, "sites": [["Bi", "4c", 0, 0, 0.146], ["In", "4d", "1/3", "2/3", 0.0199], ["In", "4d", "1/3", "2/3", 0.3154], ["S", "6f", 0.32, 0, 0.25], ["S", "12g", 0.0343, 0.3829, 0.919]], "relaxed_in": "r²SCAN", "starting_structure": "a calculated one from the Alexandria database"}, "values": {"host_band_gap_eV": 1.95, "stable_charges": [1, -1, -3], "further_charges_may_be_stable": true, "transition_levels": [{"charges": "+1/-1", "above_valence_band_eV": 0.77, "below_conduction_band_eV": 1.18}, {"charges": "-1/-3", "above_valence_band_eV": 1.39, "below_conduction_band_eV": 0.56}]}, "ground_state": {"method": "r²SCAN", "program": "our DFT code", "energy_above_hull_meV_per_atom": 54, "magnetic_order": "none"}, "notes_on_the_results": {"notes": ["VASP then ran HSE06 on six of the defect's structures and on the perfect cell, with the atoms held. Those are the states that were stable in r²SCAN or might become so, and the hybrid hasn't tested any other charge. The valence-band top is the perfect cell's highest level, moved by r²SCAN's step from its k-point to the true top, and the gap of 2.0 eV is HSE06's by our DFT code. These values leave out spin–orbit coupling, which narrows the ground state's gap by 0.22 eV.", "As the Fermi level rises through the gap, the defect's charge goes from +1 to −1, then −3. (+1/−1) lies 0.77 eV above the valence-band top and 1.18 eV below the conduction-band bottom. It takes more than one electron at once, but there the charge 0 lies 0.05 eV higher, so near that a negative U isn't shown. (−1/−3) lies 1.39 eV above the valence-band top and 0.56 eV below the conduction-band bottom. It takes more than one electron at once (negative U), and there the charge −2 lies 0.24 eV higher.", "Counting from the valence-band top, the study from r²SCAN's energies, in the same gap, has (+1/0) at 0.66 eV; (0/−1) at 0.72 eV; (−1/−3) at 1.35 eV.", "At a charge of +1, it has 3 S at 2.05 to 2.18 Å, where Bi had 6 S at 2.75 to 2.88 Å (of which 3 S are now 3.23 to 3.36 Å away), and lies 0.8 Å off the site. At a charge of −1, it has 3 S at 2.09 to 2.90 Å, where Bi had 6 S at 2.75 to 2.88 Å (of which 3 S are now 3.71 to 3.84 Å away), and lies 1.4 Å off the site. At a charge of −3, it has 2 S at 2.02 to 2.82 Å, where Bi had 6 S at 2.75 to 2.88 Å (of which 4 S are now 3.21 to 4.51 Å away), and lies 1.9 Å off the site, and one Bi atom has moved 0.8 Å towards the defect's site.", "The remaining notes are on the crystal's structure and ground state.", "Another structure of this formula, a measured one (COD 2107395) in space group P2_1/m, lies 48 meV per atom below the crystal.", "The ground state's band edges weren't searched for again with spin–orbit coupling, so its gap with that may be too wide."], "on_the_method": {"known_error": "This sort of defect wasn't checked systematically, but donors' levels deeper than 0.1 eV were 0.3 eV from measured ones on average, and anion vacancies' 0.5 eV."}}, "run_times": {"this_property": ["Our DFT code, r²SCAN single point (30 atoms, 36 k-points): 20 s on 4 vCPUs (AMD EPYC).", "Our DFT code, HSE06 single point with band energies (30 atoms, 36 k-points, bands at 2 k-points): 3.6 min on 32 vCPUs (AMD EPYC).", "Our DFT code, r²SCAN single point with band energies (30 atoms, 36 k-points, bands at 4 k-points): 18 s on 16 vCPUs (AMD EPYC).", "Our DFT code, r²SCAN DFPT Γ-point phonons, permittivity and Born charges with their ground state (30 atoms, 36 k-points, further k-points of its own for the field's response): 2.3 min on 16 vCPUs (AMD EPYC).", "pydefect, finite-size charge corrections, 32 runs: 2 to 5 s each on 4 vCPUs, summing to 87 s.", "Its runs, timed or not, include those on the perfect crystal, and the semilocal search for the defect's structures."]}}